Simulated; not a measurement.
{"formula": "Mo4Fe25", "space_group": "I-43m", "property": "orbital make-up of the electronic states", "method": {"name": "r²SCAN, with Löwdin's projections of the states", "program": "our DFT code", "known_error": "In our tests on 61 crystals, our DFT code and VASP agreed within 0.05 eV on a centre and 1 point on a share nine times in ten, but another choice of orbitals often changes a share by 10 to 60% of itself, and typically moves a centre by 0.1 eV, or by 0.3 for an early metal's d and 0.7 for a metal's p."}, "notes": ["Our DFT code projects the states on free atoms' orbitals, made orthogonal by Löwdin's method, and our own script averages over energy, so counts and shares are approximate.", "A shell's centre is the mean energy of the middle 80% of its filled states, over all its element's atoms, and its marks are the means around their 10% and 90% points. Its count includes its share of the bonds, so a formally empty shell has one too.", "Energies are from the Fermi level, and states are counted down to −12 eV, or −17 for Mo 4d. A shell may have gaps between its marks, so its centre is a mean and needn't be a level. Weight in a distant band can pull a mark far out, and the centre too.", "Densities of states are of both spins, and are converged to about 5%, except beside narrow peaks and in dips. Those at the Fermi level are averaged over about 0.1 eV, so beside a steep edge they take in its tail.", "The rest of the states lies in shells that aren't named, such as most elements' outer s, or in no orbital, as between the atoms. Most metals' empty p shells aren't projected on, so their neighbours' counts and shares take in part of that weight.", "The remaining notes are on the crystal's structure and ground state.", "r²SCAN puts the magnetic metals Cr, Fe and Co too low in energy beside many of their compounds, so one that has been made can seem unstable, most of all where that element is among its competing phases.", "r²SCAN can give a metal moments that are too large, or that the real one lacks, and can choose the wrong order."], "structure": {"cell": {"a": 8.949}, "sites": [["Mo", "8c", 0.181, 0.181, 0.181], ["Fe", "2a", 0, 0, 0], ["Fe", "24g", 0.0943, 0.0943, 0.718], ["Fe", "24g", 0.1372, 0.1372, 0.4592]], "relaxed_in": "r²SCAN", "starting_structure": "a calculated one from the Materials Project"}, "values": {"filled_shells": {"Mo 4d": {"electrons_per_atom": 5.4, "centre_eV": -2.83, "lower_mark_eV": -5.0, "upper_mark_eV": -0.6}, "Fe 3d": {"electrons_per_atom": 6.7, "centre_eV": -2.64, "lower_mark_eV": -4.7, "upper_mark_eV": -0.9}}, "states_at_the_fermi_level_per_eV_per_atom": 0.97, "mean_states_per_eV_per_atom_in_ranges_from_the_fermi_level": {"−1.5 to 0 eV": 1.18, "−0.3 to 0 eV": 0.8, "0 to 0.3 eV": 0.69, "0 to 1.5 eV": 0.84}, "shares_at_the_fermi_level_percent": {"Fe 3d": 75, "Mo 4d": 15, "the rest": 10}, "states_at_the_fermi_level_per_eV_per_atom_of_its_element": {"Mo 4d": 1.03, "Fe 3d": 0.85}}, "ground_state": {"method": "r²SCAN", "program": "our DFT code", "energy_above_hull_meV_per_atom": 137, "magnetic_order": "ferrimagnetic"}, "notes_on_the_results": {"notes": ["Within 1.5 eV of the Fermi level the density of states, per eV and atom and averaged over about 0.1 eV, is highest (2.09) at −1.45 eV. Within 1.5 eV of the Fermi level it is lowest (0.50) at −0.30 eV."]}, "run_times": {"this_property": ["Our DFT code, r²SCAN single point with density of states (29 atoms, 6×6×6 k-mesh, 11×11×11 k-mesh for the density of states, spin-polarised): 4.8 min on 16 vCPUs (AMD EPYC)."]}}